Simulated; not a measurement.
{"formula": "TbRhO3", "space_group": "Pnma", "property": "Bader charges", "method": {"name": "r²SCAN, with Bader's analysis of the density", "program": "our DFT code", "known_error": "In our tests on ten compounds of lanthanides with 4f in the core, our DFT code's charge on the lanthanide was 0.03 to 0.08 e higher than VASP's, and no other element's differed by more."}, "notes": ["A Bader charge is not an oxidation state: in a salt it's usually smaller, and in an alloy it also counts how the atoms share the space.", "Our own script averages the atoms' charges, and gives any maximum of the density on a bond between two like atoms of a non-metal or metalloid to those atoms.", "The remaining notes are on the crystal's structure and ground state.", "Tb is calculated as trivalent, with its 4f electrons held in the core, so their moment and levels are left out. Its PAW file is pslibrary's, regenerated with an added f projector that was set by agreement with VASP.", "Tb's filled 4f level can really lie above the anions' bands, and narrow the gap greatly.", "In our tests on compounds of Rh, Ir, Pd, Pt or Au with oxygen or a halogen, the gap in r²SCAN was typically 30 to 50% narrower than HSE06's, which may itself be too wide."], "values": {"mean_charges_e": {"Tb": 2.2, "Rh": 1.3, "O": -1.17}, "mean_basin_volumes_Å3": {"Tb": 12.9, "Rh": 11.6, "O": 10.9}}, "structure": {"cell": {"a": 5.774, "b": 7.596, "c": 5.228}, "sites": [["Tb", "4c", 0.0844, 0.25, 0.4696], ["Rh", "4a", 0, 0, 0], ["O", "4c", 0.4519, 0.25, 0.6298], ["O", "8d", 0.191, 0.5599, 0.6772]], "relaxed_in": "r²SCAN", "starting_structure": "a measured one from the Crystallography Open Database"}, "ground_state": {"method": "r²SCAN", "program": "our DFT code", "energy_above_hull_meV_per_atom": 0, "magnetic_order_without_4f_moments": "none"}, "run_times": {"this_property": ["Our DFT code, r²SCAN single point with Bader charges (20 atoms, 180 k-points): 33 s on 4 vCPUs (AMD EPYC)."]}}